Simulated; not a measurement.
{"material": "amorphous SiO₂/largely crystalline HfO₂ with an oxide layer of 75% Ce and 25% V", "family": "dipole layers between amorphous silica and largely crystalline hafnia", "design": {"dopant": "V", "codopant": "Ce", "share": 75}, "added_cations_1e14_per_cm2": {"Ce": 5.44, "V": 1.81}, "method": "Learned potentials made this structure. NEP89 quenched the two films, and PET-MAD relaxed them, and then, with every mass set to 25 u, melted the middle of the stack at 5000 K, held it at 3200 K for 4.5 ps, cooled it to 1400 K in 9 ps and then to 100 K, and relaxed it. r²SCAN at 500 eV (PAW, Γ point, dipole correction) then relaxed it for up to 12 steps, towards 0.12 eV/Å. Atoms tagged 0 stayed where the potentials put them, and those tagged 2 moved as one body. The undoped stacks' and crystalline oxides' values were calculated beforehand in the DFT code, with the same PAW files. A threshold shift is the vacuum step of a blank, which is the same stack with a layer of HfO₂, less this stack's.", "check_against_measurements": "This method missed its check: for six elements, differences between mean shifts were 0.32 V off, where 0.25 was allowed and predicting no change gives 0.44. That supports a large change's direction, and not its size. The other quantities are unchecked. No measured shift was compared for Ce. No measured shift was compared for V.", "limits": "There is no silicon channel, gate metal or fixed charge, and the layer was put at the interface by hand. The potentials have no explicit long-range electrostatics. PET-MAD's energies favour large dipoles more than r²SCAN's do, so it probably exaggerates differences between layers. The slab's free faces can set its gap. The melt's height is fixed by an assumed volume for each oxide, which the added thickness mostly repeats.", "note": "This is one small glass. Its step scatters from glass to glass by 0.6 to 1.2 V, depending on the layer, so only the mean of many is a prediction. A state's shares are as the DFT code divides it among the atoms, and another division would give other shares.", "zero_of_the_shifts": "The blank only adds HfO₂ to HfO₂, which should shift nothing, yet its vacuum step lies 0.26 ± 0.05 V from that of the stack with no layer, for an unknown cause. So the zero of these shifts is unsure by about that much, and those from the blank were mostly more negative than the measured ones.", "threshold_shift_of_all_cells_V": {"mean": -0.461, "standard_error": 0.061, "cells": 122, "mean_from_the_stack_with_no_layer": -0.198}, "r2SCAN": {"vacuum_step_hafnia_less_silica_eV": -0.284, "slab_gap_eV": 1.09, "highest_filled_state_shares": {"Si": 0.0, "O": 0.92, "Hf": 0.04, "V": 0.02, "Ce": 0.02}, "lowest_empty_state_shares": {"Si": 0.0, "O": 0.04, "Hf": 0.0, "V": 0.0, "Ce": 0.96}, "threshold_shift_V": -1.109, "largest_force_left_eV_per_angstrom": 0.088, "dopants": {"Ce": {"effective_coordination_number": 4.6, "oxygen_bond_angstrom": 2.179, "share_of_its_oxygens_on_Si": 0.12, "share_of_its_oxygens_on_Hf": 0.68}, "V": {"effective_coordination_number": 3.64, "oxygen_bond_angstrom": 1.726, "share_of_its_oxygens_on_Si": 0.0, "share_of_its_oxygens_on_Hf": 0.62}}, "Si_O_Si_bridges": 46, "oxygens_on_one_Si": 4, "O_O_bonds": 0}, "structure_from_the_learned_potentials": {"cell_angstrom": [10.5, 10.5, 30.0], "elements": "Si O O O O O O O O O Si Si O Si O O O O O Si O O Si Si Si O O Si O O O O O Si Si Si Si O O O Si O Si O O Si O Si O O O O O O O Si Si O O Si O Si Si O O Si O O O O O Si Hf Hf O Hf Hf O O O Hf O Hf O O O O O O O O O O O Hf Hf O O O O O O O O O O O Hf O O O Hf O Hf Hf O Hf O O Hf O Hf Hf O O Hf O O Hf O O Hf Hf O Hf O O O Hf O Hf O O Hf V Ce O O O O O O V Ce O O O O O Ce Ce O O Ce O Ce O O O", "tags": "0100100000001111101000011001101000111101010101101010101100100110000111101112121222122222222111221122211212211212121112121222111221112121111212211111111111111111111111111", "positions_angstrom": [[1.001, 0.464, 6.398], [0.701, 9.178, 10.041], [0.733, 9.462, 5.771], [10.414, 1.648, 6.056], [1.654, 9.309, 14.662], [9.079, 9.995, 8.735], [3.467, 5.588, 7.61], [7.79, 6.24, 5.41], [2.524, 7.428, 5.784], [0.857, 7.606, 7.722], [3.625, 1.691, 6.861], [9.263, 5.832, 5.992], [9.103, 1.766, 12.483], [3.836, 8.83, 11.27], [3.001, 9.625, 12.436], [7.523, 3.881, 12.307], [4.119, 8.247, 15.937], [1.061, 4.887, 7.959], [0.19, 3.181, 15.735], [0.24, 6.236, 8.352], [2.949, 3.075, 7.348], [9.174, 3.035, 8.089], [0.988, 7.881, 6.12], [6.972, 4.951, 11.23], [2.211, 3.118, 13.139], [4.939, 6.402, 5.461], [7.831, 2.153, 6.032], [0.06, 1.429, 11.892], [0.436, 6.55, 9.966], [4.55, 7.909, 7.542], [4.773, 2.069, 10.144], [6.599, 3.22, 8.089], [0.977, 0.293, 8.003], [2.572, 4.368, 8.222], [7.716, 2.306, 11.88], [0.056, 10.419, 9.266], [1.183, 7.808, 10.713], [7.413, 8.947, 10.593], [10.41, 6.859, 5.4], [2.833, 7.762, 10.578], [3.802, 6.824, 6.577], [7.846, 2.284, 10.249], [9.294, 2.764, 6.466], [7.858, 4.81, 9.849], [5.089, 1.95, 6.194], [6.419, 7.764, 11.119], [3.024, 4.094, 9.757], [7.906, 3.385, 9.066], [3.605, 3.173, 12.178], [3.947, 0.714, 8.095], [5.189, 8.313, 12.041], [9.305, 6.053, 7.616], [0.002, 1.157, 10.292], [6.349, 5.993, 7.571], [5.428, 4.549, 10.86], [4.215, 3.504, 10.692], [7.565, 9.588, 9.065], [6.233, 4.165, 5.635], [0.937, 8.0, 12.317], [6.339, 5.727, 5.965], [6.504, 0.295, 8.84], [4.971, 0.666, 9.328], [1.468, 9.355, 13.105], [2.498, 0.951, 5.95], [7.126, 8.416, 8.046], [6.422, 2.822, 6.502], [9.533, 4.225, 5.74], [7.125, 6.473, 11.776], [5.612, 7.191, 9.831], [6.471, 1.41, 12.319], [4.411, 10.001, 10.309], [5.906, 7.376, 8.277], [1.759, 2.762, 20.458], [8.857, 8.112, 20.392], [5.74, 0.718, 18.764], [8.739, 6.999, 24.172], [5.38, 2.595, 20.59], [1.735, 8.253, 22.587], [4.028, 5.83, 17.269], [1.738, 0.278, 22.782], [3.488, 9.665, 23.071], [5.237, 8.253, 22.589], [8.703, 2.572, 20.534], [10.491, 5.849, 24.595], [3.487, 3.042, 24.542], [8.738, 5.526, 22.785], [10.488, 8.289, 24.544], [5.236, 3.002, 22.586], [6.984, 3.041, 24.541], [6.987, 8.291, 24.547], [3.489, 0.602, 24.596], [7.362, 0.809, 16.776], [8.964, 3.854, 18.985], [5.018, 3.639, 18.847], [3.488, 4.414, 23.071], [10.488, 9.664, 23.073], [0.01, 1.59, 20.623], [1.886, 4.447, 13.955], [10.488, 3.04, 24.54], [6.987, 0.602, 24.6], [1.738, 3.004, 22.586], [10.486, 9.392, 20.873], [6.998, 1.587, 20.965], [3.488, 5.851, 24.598], [10.198, 5.538, 17.209], [8.737, 8.253, 22.589], [5.24, 0.278, 22.781], [0.278, 5.131, 15.333], [3.436, 6.799, 20.772], [5.237, 5.528, 22.782], [1.965, 6.227, 15.696], [6.987, 9.664, 23.075], [1.828, 6.64, 18.842], [1.739, 6.998, 24.169], [3.434, 0.131, 19.074], [0.142, 8.251, 16.73], [10.495, 0.186, 19.073], [8.737, 0.277, 22.786], [5.35, 1.166, 14.895], [5.238, 1.749, 24.169], [3.493, 9.406, 20.938], [8.738, 1.749, 24.171], [5.237, 6.999, 24.171], [6.986, 5.852, 24.595], [3.482, 4.113, 20.951], [1.738, 7.978, 20.441], [6.945, 4.146, 20.839], [10.488, 0.601, 24.596], [1.739, 1.75, 24.169], [3.508, 0.676, 17.116], [0.218, 0.432, 17.053], [5.06, 8.055, 20.5], [6.986, 4.415, 23.071], [6.868, 8.899, 17.459], [10.489, 4.414, 23.07], [5.475, 6.478, 19.244], [1.775, 4.131, 18.953], [0.572, 0.111, 12.646], [0.012, 5.343, 19.224], [1.74, 5.528, 22.779], [3.466, 5.357, 19.288], [3.484, 8.292, 24.541], [8.737, 3.003, 22.587], [5.357, 7.56, 17.288], [3.422, 5.116, 15.713], [8.797, 7.37, 16.73], [8.987, 9.208, 18.706], [8.588, 6.536, 19.089], [2.602, 1.825, 14.047], [1.739, 1.429, 18.851], [1.745, 9.373, 18.916], [6.795, 3.522, 16.871], [7.318, 0.031, 18.176], [4.573, 0.975, 13.18], [0.076, 4.128, 20.953], [8.583, 1.068, 19.029], [3.363, 3.444, 16.239], [6.952, 8.816, 20.778], [0.034, 6.859, 20.641], [5.315, 2.191, 16.863], [2.148, 8.362, 16.599], [3.607, 1.57, 20.505], [6.885, 6.304, 16.819], [1.558, 1.792, 16.397], [4.563, 5.352, 14.639], [7.053, 4.841, 18.562], [9.326, 6.353, 14.898], [1.022, 2.708, 12.107], [4.405, 8.772, 18.677]]}, "structure_after_r2SCAN": {"cell_angstrom": [10.5, 10.5, 30.0], "elements": "Si O O O O O O O O O Si Si O Si O O O O O Si O O Si Si Si O O Si O O O O O Si Si Si Si O O O Si O Si O O Si O Si O O O O O O O Si Si O O Si O Si Si O O Si O O O O O Si Hf Hf O Hf Hf O O O Hf O Hf O O O O O O O O O O O Hf Hf O O O O O O O O O O O Hf O O O Hf O Hf Hf O Hf O O Hf O Hf Hf O O Hf O O Hf O O Hf Hf O Hf O O O Hf O Hf O O Hf V Ce O O O O O O V Ce O O O O O Ce Ce O O Ce O Ce O O O", "tags": "0100100000001111101000011001101000111101010101101010101100100110000111101112121222122222222111221122211212211212121112121222111221112121111212211111111111111111111111111", "positions_angstrom": [[1.001, 0.464, 6.398], [0.7, 9.116, 10.014], [0.733, 9.462, 5.771], [10.414, 1.648, 6.056], [1.892, 9.098, 14.638], [9.079, 9.995, 8.735], [3.467, 5.588, 7.61], [7.79, 6.24, 5.41], [2.524, 7.428, 5.784], [0.857, 7.606, 7.722], [3.625, 1.691, 6.861], [9.263, 5.832, 5.992], [9.066, 1.658, 12.494], [3.826, 8.82, 11.203], [2.956, 9.621, 12.327], [7.53, 3.836, 12.294], [4.458, 7.872, 16.079], [1.061, 4.887, 7.959], [0.539, 2.869, 15.887], [0.24, 6.236, 8.352], [2.949, 3.075, 7.348], [9.174, 3.035, 8.089], [0.988, 7.881, 6.12], [6.942, 4.922, 11.252], [2.318, 2.895, 13.206], [4.939, 6.402, 5.461], [7.831, 2.153, 6.032], [0.048, 1.28, 11.993], [0.431, 6.513, 9.962], [4.55, 7.909, 7.542], [4.836, 2.104, 10.051], [6.599, 3.22, 8.089], [0.977, 0.293, 8.003], [2.572, 4.368, 8.222], [7.721, 2.266, 11.86], [0.068, 10.385, 9.278], [1.201, 7.759, 10.698], [7.407, 8.931, 10.589], [10.41, 6.859, 5.4], [2.85, 7.732, 10.511], [3.802, 6.824, 6.577], [7.896, 2.269, 10.234], [9.294, 2.764, 6.466], [7.812, 4.803, 9.854], [5.089, 1.95, 6.194], [6.413, 7.749, 11.123], [3.022, 4.078, 9.76], [7.906, 3.385, 9.066], [3.614, 2.971, 12.137], [3.947, 0.714, 8.095], [5.168, 8.324, 12.022], [9.305, 6.053, 7.616], [0.047, 1.059, 10.377], [6.349, 5.993, 7.571], [5.387, 4.535, 10.928], [4.209, 3.455, 10.697], [7.565, 9.588, 9.065], [6.233, 4.165, 5.635], [0.976, 7.908, 12.299], [6.339, 5.727, 5.965], [6.504, 0.295, 8.84], [4.981, 0.675, 9.315], [1.511, 9.241, 13.124], [2.498, 0.951, 5.95], [7.126, 8.416, 8.046], [6.422, 2.822, 6.502], [9.533, 4.225, 5.74], [7.1, 6.454, 11.791], [5.612, 7.18, 9.829], [6.437, 1.391, 12.244], [4.426, 10.004, 10.285], [5.906, 7.376, 8.277], [2.111, 2.33, 20.61], [9.205, 7.688, 20.544], [6.126, 0.333, 18.857], [9.102, 6.526, 24.322], [5.746, 2.167, 20.734], [2.098, 7.78, 22.738], [4.422, 5.412, 17.422], [2.101, -0.194, 22.932], [3.85, 9.193, 23.222], [5.6, 7.781, 22.74], [9.052, 2.148, 20.675], [10.854, 5.376, 24.746], [3.85, 2.57, 24.693], [9.101, 5.054, 22.936], [10.851, 7.816, 24.694], [5.599, 2.53, 22.736], [7.346, 2.568, 24.692], [7.35, 7.819, 24.697], [3.852, 0.13, 24.746], [7.71, 0.421, 16.841], [9.319, 3.444, 19.13], [5.382, 3.217, 18.98], [3.851, 3.941, 23.221], [10.851, 9.191, 23.224], [0.344, 1.152, 20.767], [2.092, 4.222, 14.035], [10.851, 2.568, 24.691], [7.35, 0.129, 24.751], [2.101, 2.531, 22.736], [10.856, 8.955, 21.005], [7.356, 1.137, 21.072], [3.851, 5.379, 24.749], [10.52, 5.21, 17.384], [9.1, 7.781, 22.74], [5.602, -0.195, 22.932], [0.602, 4.83, 15.504], [3.808, 6.364, 20.923], [5.6, 5.055, 22.933], [2.313, 5.887, 15.905], [7.35, 9.191, 23.226], [2.185, 6.172, 19.034], [2.102, 6.526, 24.32], [3.782, -0.296, 19.223], [0.501, 7.9, 16.812], [10.852, -0.251, 19.23], [9.1, -0.196, 22.937], [5.563, 0.838, 14.923], [5.601, 1.276, 24.32], [3.838, 8.964, 21.081], [9.1, 1.277, 24.321], [5.6, 6.526, 24.322], [7.349, 5.38, 24.746], [3.833, 3.668, 21.09], [2.101, 7.537, 20.584], [7.308, 3.693, 20.981], [10.851, 0.129, 24.747], [2.102, 1.278, 24.32], [3.841, 0.293, 17.26], [0.605, 0.037, 17.198], [5.421, 7.627, 20.654], [7.349, 3.942, 23.221], [7.223, 8.516, 17.546], [10.852, 3.942, 23.221], [5.843, 6.067, 19.392], [2.129, 3.668, 19.076], [0.498, -0.051, 12.776], [0.374, 4.926, 19.383], [2.103, 5.056, 22.93], [3.823, 4.925, 19.446], [3.847, 7.82, 24.692], [9.1, 2.53, 22.738], [5.694, 7.18, 17.439], [3.764, 4.788, 15.878], [9.118, 7.034, 16.907], [9.335, 8.788, 18.848], [8.909, 6.132, 19.256], [2.785, 1.602, 14.086], [2.089, 0.989, 19.033], [2.117, 8.931, 19.025], [7.106, 3.12, 16.975], [7.685, -0.345, 18.255], [4.68, 0.75, 13.27], [0.448, 3.686, 21.099], [8.945, 0.67, 19.117], [3.696, 3.085, 16.314], [7.313, 8.39, 20.944], [0.381, 6.43, 20.796], [5.647, 1.795, 16.984], [2.451, 8.138, 16.608], [3.987, 1.128, 20.643], [7.228, 5.932, 16.975], [1.877, 1.497, 16.608], [4.849, 5.048, 14.747], [7.406, 4.447, 18.692], [9.649, 6.025, 15.052], [1.039, 2.513, 12.283], [4.809, 8.391, 18.837]]}, "run_times": ["melt and quench of 2 cells with the learned potential PET-MAD, 64 runs (169 atoms): 2,076 to 7,426 s each on 4 vCPUs (AMD EPYC, Intel Xeon).", "r²SCAN relaxation, 126 runs (169 atoms): 527 to 4,284 s each on 16 vCPUs (AMD EPYC, Intel Xeon).", "HSE06 single point, 4 runs (169 atoms): 1,064 to 1,341 s each on 16 vCPUs (AMD EPYC, Intel Xeon).", "r²SCAN relaxation, with no result as it passed its time limit: 21,604 s on 16 vCPUs (Intel Xeon)."]}